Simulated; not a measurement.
{"formula": "CuSeO3", "space_group": "Pnma", "property": "vacancy", "of": {"defect": "Se vacancy", "charge": 0}, "method": {"name": "r²SCAN supercell, relaxed in a fixed cell", "program": "dft", "known_error": "In 25 pure metals the vacancy's energy was 0.3 eV from the measured one on average and up to 1.1 eV off, and five vacancies other than O's in compounds with a gap were 0.2 to 1.1 eV too low; no alloy or metallic compound was checked, and of magnetic compounds only two oxides, whose O vacancies were 0.3 and 0.9 eV too high."}, "notes": ["It is in a ferromagnetic supercell of 80 atoms that repeats every 10.7 Å.", "In the compound the chemical potential of Se is at most its element's, and wherever it is lower, the vacancy costs less by as much.", "Only the neutral defect was calculated, though in a crystal with a gap a charged one may cost less.", "The remaining notes are on the crystal's structure and ground state.", "A real form can lie above another if it is made at high pressure or temperature. DFT can also misrank two forms, as r²SCAN puts rutile above anatase, and hcp Co above bcc.", "r²SCAN binds monovalent Cu in oxides too weakly against divalent Cu and the metal, by about 0.1 eV for each Cu atom in our test against measurement. So it makes Cu₂O unstable against CuO and Cu, though the real one is stable.", "r²SCAN can choose the wrong magnetic order, or give one to a crystal that really has none."], "caution": "The crystal's structure or ground state is in some doubt; see the notes after the results.", "values": {"formation_energy_with_its_atom_put_in_its_element_eV": 4.56, "the_same_with_no_atom_moved_eV": 7.57, "element_as": "trigonal Se (space group P3_121)", "change_of_net_moment_muB": 0.0}, "structure": {"cell": {"a": 6.073, "b": 7.24, "c": 5.356}, "sites": [["Cu", "4a", 0, 0, 0], ["Se", "4c", 0.0453, 0.25, 0.4937], ["O", "4c", 0.068, 0.25, 0.1664], ["O", "8d", 0.2056, 0.0685, 0.5846]], "relaxed_in": "r²SCAN", "starting_structure": "a calculated one from the Materials Project"}, "ground_state": {"method": "r²SCAN", "program": "dft", "energy_above_hull_meV_per_atom": 16, "magnetic_order": "ferromagnetic"}, "notes_on_the_results": {"notes": ["Relaxing moves the nearest atoms: 3 O by between 0.24 Å inwards and 0.53 Å outwards. The distances that shorten by 0.4 Å or more, to under 3.6 Å, are 1 O–O from 2.63 to 1.30 Å, 2 Cu–O from 3.63 to 2.90 Å, 1 O–Se from 3.61 to 3.08 Å and 2 Cu–O from 4.03 to 3.57 Å.", "The crystal's gap in r²SCAN is 1.08 eV, and the vacancy leaves 2.0 electrons in it, about 0.4 eV above the valence band. Further filled levels lie up to about 0.1 eV above the valence band.", "A learned potential (PET-OMat) gave DFT its first guess, and found no other low minimum by pushing the atoms around this vacancy. Four further starting structures for DFT had a new bond between two of the vacancy's anions, or one anion moved into the empty site. Those gave no clearly lower form. Also relaxed: the same site from a starting structure with an anion in the empty site, 0.25 eV higher (its largest move is O's 1.83 Å, its shortest new contact is O–O at 1.40 Å and its highest filled level lies about 0.7 eV above the valence band); the same site from a starting structure with an anion in the empty site, 0.39 eV higher (its largest move is O's 1.56 Å, its shortest new contact is O–O at 1.35 Å and its highest filled level lies about 0.7 eV above the valence band); the same site from a starting structure with bonded anions, 0.96 eV higher (its largest move is O's 0.98 Å and its shortest new contact is O–O at 1.29 Å); the same site from the undistorted crystal, 1.78 eV higher.", "The remaining notes are on the crystal's structure and ground state.", "The crystal lies 16 meV per atom above another structure of this formula, one from the Materials Project in space group Pbca.", "Without a U, the gap in r²SCAN of a compound with moments on an open d shell can be several times too narrow."]}, "run_times": {"this_property": ["The learned potential PET-OMat, relaxations of a supercell with a vacancy (79 atoms, 1 defect position): 68 s on 16 vCPUs (AMD EPYC).", "r²SCAN relaxation in a fixed cell, 7 runs (8 k-points, spin-polarised): from 63 s (79 atoms, 7 steps) to 2.9 min (79 atoms, 10 steps) on 16 vCPUs (Intel Xeon), summing to 14 min.", "r²SCAN single point, 6 runs (spin-polarised): from 12 s (20 atoms, 108 k-points) to 1.9 min (79 atoms, 3×3×3 k-mesh) on 16 vCPUs (Intel Xeon), summing to 7.2 min.", "r²SCAN single point (20 atoms, 32 k-points, spin-polarised): 23 s on 4 vCPUs (Intel Xeon).", "Together these used 5.9 vCPU-hours.", "Its runs, timed or not, include those on the perfect crystal, but not any shared ones behind its element's energy."]}}